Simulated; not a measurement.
{"property": "XPS core-level shifts at a defect", "host": "β-Ga₂O₃", "formula": "Ga2O3", "space_group": "C2/m", "defect": "Zn on a site of Ga next to an interstitial Ga", "symbol": "Zn_Ga–Ga_i(+2)", "charge": 2, "series": ["Core-level shifts of Zn in β-Ga₂O₃", "Core-level shifts of the host's atoms around a guest on a site of Ga next to an interstitial Ga in β-Ga₂O₃"], "method": "Every value is calculated by DFT, and not measured, in the plane-wave PAW program VASP 6.6.1. The cell has 170 sites, on a lattice from r²SCAN in our DFT code, with one mean-value k-point, a cutoff of 410 eV, a finer grid for the density than usual and the PAW files Ga_d_GW, O and Zn. The start is the lowest state of this charge in an earlier search of many sites, shapes and spins, in r²SCAN and HSE06. Its relaxation is in the meta-GGA r²SCAN, as a closed shell. That state's bonds, charges and core levels are used to choose at most three atoms, within 5.5 Å of the defect. On that structure, r²SCAN, the screened hybrid HSE06 and the GGA PBEsol give each one's binding energy as the difference of two total energies (ΔSCF), without and with a whole core hole. Its electron leaves the cell, the valence electrons relax, and the atoms and the other core electrons are held. The hole has no spin, and there is no spin–orbit coupling. Such an energy holds a constant of the PAW file, so only its shift is given, from a reference in the same supercell. Our own code aligns each cell with the perfect one by its far atoms' core levels, and takes out the potential of a charged defect's images, as Kumagai and Oba's point charges (Phys. Rev. B 89, 195205) in the crystal's calculated static permittivity. Bader charges are from critic2, with the smooth valence density summed in the whole density's basins, so they can differ from all-electron ones. The warm-ups start from neutral atoms' density, which in a charged cell draws a harmless warning from VASP's mixer (BRMIX).", "definitions": "A positive shift is to a higher binding energy. It's that between two peaks of one sample, with one Fermi level, in the limit of few defects. A defect that moves the Fermi level also moves all the peaks together, which isn't counted. A charged defect's own potential is counted, with no screening by free carriers or by a nearby defect of the other sign. The initial-state part is from the Kohn–Sham core level in the ground state, and the screening part is the rest, which is negative where the electrons screen the hole better than at the reference. The final state is the one that an SCF with a closed shell reached, and there are no satellites, widths or intensities. Few atoms lie beside a dilute defect, so a shift doesn't show that its peak could be seen. A small v is a vacancy.", "lab_check": "This method missed its lab check, whose mark was a mean miss of 25%. On 36 shifts of a host's atom with one or two known bonds changed, r²SCAN's mean miss was 0.63 eV, or 56% of the measured shifts' mean size (59% in HSE06 and 52% in PBEsol). Of the 34 that were measured at 0.3 eV or more, it gave 33 the right sign and 1 almost no shift, but it gave the smaller shift of Si–H in silicon the wrong sign. All are lines of O, C, Si, Ge or As, so no metal's line was checked, and none was measured at a lone defect in a bulk crystal. They are of the same bond at a surface, at an interface or in a film, where its strain, screening and charge differ. Our shift was too large in 13 of the 14 where our defect was charged (mostly O–H), and too small in 15 of the 22 where it was neutral. On 6 shifts between two forms of a guest, mostly in heavily doped or implanted samples, r²SCAN's mean miss was 2.55 eV (89%), with every sign right. Most of that miss is from two shifts in SiO₂ between forms of opposite charge, which it made about 2.5 times too large.", "known_error": "In our tests in r²SCAN, a cell about twice as large moved 35 shifts at 16 charged defects by a mean 0.02 eV (1.5% of their mean size) and at most 0.08, and 12 shifts at 6 neutral ones by a mean 0.04 eV (6%) and at most 0.15, at a deep defect in silicon. A cutoff of 600 eV with harder PAW files for the light elements moved 20 shifts by a mean 0.01 eV (0.7%). Like atoms' core levels in the perfect cells differ by up to 0.04 eV, and mostly by under 0.01, so a shift of under 0.1 eV means little. Searching 61 defects again, with three times the random moves, found a lower state at 7 of their 183 stable charges (4%).", "lines": [{"line": "Zn 2p", "atom": "Zn1", "which": "the defect's own Zn", "neighbours_in_r²SCAN": "4 O at 1.85 to 2.00 Å and 1 Ga at 2.45 Å", "Bader_charge_in_r²SCAN_e": 1.25, "against": "the line of Zn_Ga(-1) in the same crystal", "shift_eV": {"r²SCAN": 2.34, "HSE06": 2.38, "PBEsol": 2.3}, "agreement_between_methods": "The three methods agree on the sign. They span 0.08 eV, or 3% of their mean size.", "parts_in_r²SCAN_eV": {"initial_state": 2.94, "screening": -0.6}, "alignment_and_images_included_in_r²SCAN_eV": 0.96, "reference_sites_in_r²SCAN": [{"neighbours": "6 O at 2.00 to 2.21 Å", "Bader_charge_e": 1.38}]}, {"line": "Ga 2p", "atom": "Ga2", "which": "part of the defect itself, on no site of Ga's own or sharing one", "neighbours_in_r²SCAN": "4 O at 1.81 to 1.94 Å", "Bader_charge_in_r²SCAN_e": 1.89, "against": "the mean line of Ga's sites in the perfect crystal", "shift_eV": {"r²SCAN": 1.17, "HSE06": 1.17, "PBEsol": 1.08}, "agreement_between_methods": "The three methods agree on the sign. They span 0.09 eV, or 8% of their mean size.", "parts_in_r²SCAN_eV": {"initial_state": 1.27, "screening": -0.1}, "alignment_and_images_included_in_r²SCAN_eV": 0.62, "reference_sites_in_r²SCAN": [{"share": 0.5, "neighbours": "4 O at 1.84 to 1.87 Å", "Bader_charge_e": 1.91, "shift_from_the_mean_eV": 0.04}, {"share": 0.5, "neighbours": "6 O at 1.94 to 2.08 Å", "Bader_charge_e": 2.0, "shift_from_the_mean_eV": -0.04}]}, {"line": "O 1s", "atom": "O9", "which": "the O whose bonds the defect changes most, or one of several such, which is on or near a site of its own, 2.0 Å from the nearest part of the defect", "neighbours_in_r²SCAN": "3 Ga at 1.87 to 2.18 Å and 1 Zn at 2.00 Å", "Bader_charge_in_r²SCAN_e": -1.3, "against": "the line of O on the same kind of site in the perfect crystal", "shift_eV": {"r²SCAN": 0.92, "HSE06": 0.93, "PBEsol": 0.89}, "shift_from_the_mean_line_of_all_its_sites_eV": {"r²SCAN": 0.69, "HSE06": 0.7, "PBEsol": 0.67}, "agreement_between_methods": "The three methods agree on the sign. They span 0.04 eV, or 4% of their mean size.", "parts_in_r²SCAN_eV": {"initial_state": 1.1, "screening": -0.18}, "alignment_and_images_included_in_r²SCAN_eV": 0.6, "reference_sites_in_r²SCAN": [{"share": 0.33, "neighbours": "4 Ga at 1.87 to 2.08 Å", "Bader_charge_e": -1.31, "shift_from_the_mean_eV": 0.1}, {"share": 0.33, "neighbours": "3 Ga at 1.84 to 1.94 Å", "Bader_charge_e": -1.3, "shift_from_the_mean_eV": 0.12}, {"is_this_atom's": true, "share": 0.33, "neighbours": "3 Ga at 1.84 to 1.94 Å", "Bader_charge_e": -1.3, "shift_from_the_mean_eV": -0.22}]}], "structure_in_r²SCAN": {"shape": "One Zn lies between the sites, with 4 O at 1.85 to 2.00 Å and 1 Ga at 2.45 Å. One Ga lies between the sites, with 4 O at 1.81 to 1.94 Å. A 4-fold site of Ga is empty, 1.64 Å from the Zn and 1.24 Å from the Ga. Those two atoms are 2.66 Å apart. The empty site of Ga is of kind 1 of 2, which has 4 O at 1.84 to 1.87 Å in the perfect crystal.", "largest_force_eV_per_Å": 0.03, "triplet_above_the_closed_shell_at_this_structure_and_k_point_eV": 3.55, "nearest_and_most_shifted_atoms": {"columns": "atom, x, y and z (Å from the defect's middle), Bader charge (e), and initial-state shift (eV; Ga 2p, O 1s and Zn 2p) from its own site in the perfect crystal, or for one of the defect's own atoms from its reference", "rows": ["Zn1 -1.406 -0.010 -0.141 +1.25 +2.94", "Ga2 1.254 0.008 -0.215 +1.89 +1.27", "O3 1.207 -1.548 0.710 -1.29 +0.69", "O4 1.207 1.562 0.716 -1.28 +0.69", "O5 -0.117 0.004 -1.464 -1.27 +1.93", "O6 -1.352 0.003 1.755 -1.28 +0.23", "O7 3.196 0.006 -0.227 -1.29 +1.50", "O8 -2.756 -1.466 -0.207 -1.30 +1.07", "O9 -2.762 1.453 -0.197 -1.30 +1.10", "Ga10 -3.372 0.004 1.315 +1.95 +1.10", "O11 1.971 1.486 -2.182 -1.30 +0.94", "O12 1.977 -1.473 -2.193 -1.30 +0.92", "Ga13 3.093 0.008 -2.113 +1.90 +1.13", "Ga14 3.119 1.621 1.079 +1.99 +0.71", "Ga15 3.120 -1.614 1.069 +1.99 +0.70", "Ga16 0.148 -3.014 0.359 +1.92 +0.55"]}, "references": {"Zn_Ga(-1)": "One Zn lies on a 6-fold site of Ga, with 6 O at 2.00 to 2.21 Å. The site of Ga that holds Zn is of kind 2 of 2, which has 6 O at 1.94 to 2.07 Å in the perfect crystal."}, "primitive_cell_Å": ["0.0000 3.0398 0.0000", "-1.3888 0.0000 5.6410", "6.1283 -1.5199 0.0022"], "supercell_matrix": [[-2, -2, -1], [-4, 1, 0], [1, -1, -2]], "nearest_image_Å": 12.6}, "run_times": ["r²SCAN relaxation in VASP, with core levels and a triplet's single point, 2 runs (170 to 171 atoms): 1,472 to 1,948 s each on 16 vCPUs (AMD EPYC).", "r²SCAN relaxation of the perfect cell in VASP, with core levels (170 atoms): 1,010 s on 16 vCPUs (AMD EPYC).", "r²SCAN single point in VASP, and its Bader charges in critic2, 3 runs (170 to 171 atoms): 614 to 824 s each on 16 vCPUs (AMD EPYC, Intel Xeon).", "r²SCAN single points without a core hole and with each, in VASP, from a semilocal warm-up, 4 runs (170 to 171 atoms): 1,488 to 3,772 s each on 16 vCPUs (AMD EPYC).", "HSE06 single point without a core hole, in VASP, from a semilocal warm-up, 3 runs (170 to 171 atoms): 2,408 to 2,706 s each on 16 vCPUs (AMD EPYC).", "HSE06 single point with a core hole, in VASP, from a semilocal warm-up, 9 runs (170 to 171 atoms): 2,048 to 3,266 s each on 16 vCPUs (AMD EPYC, Intel Xeon).", "PBEsol single points without a core hole and with each, in VASP, from a semilocal warm-up, 4 runs (170 to 171 atoms): 679 to 984 s each on 16 vCPUs (AMD EPYC).", "PBEsol single point without a core hole, in VASP, from a semilocal warm-up (170 atoms): 371 s on 16 vCPUs (AMD EPYC)."]}